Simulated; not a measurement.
{"formula": "LiThPdIn", "space_group": "F-43m", "property": "refractive index and optical absorption", "method": {"name": "r²SCAN with spin–orbit coupling, by independent particles, with the shift that would give HSE06's gap without the coupling, and without excitons, local fields or phonons", "program": "dft", "known_error": "In our tests it missed 15 measured gaps of compounds of Tl, Pb or Bi by 0.4 eV on average, mostly too low, and eight refractive indices were 4% too high."}, "notes": ["Each transition is smeared by 0.1 eV, which limits how well an onset is placed.", "The onsets share the error of HSE06's gap. In our tests on nine compounds of Pd, Pt or Ir without moments, none an oxide, fluoride or chloride, HSE06 missed the measured gap by 0.3 eV on average, either way.", "The remaining notes are on the crystal's structure and ground state.", "The ground state's two gaps alone don't show whether spin–orbit coupling has inverted the bands.", "In an intermetallic compound, boride, carbide or silicide of a transition metal, the gap in r²SCAN can be too wide as well as too narrow.", "With spin–orbit coupling a gap in r²SCAN is usually too narrow, unless the bands are inverted, so it needn't be nearer the real one than the gap without."], "caution": "Some of these results are doubtful; see the notes after them.", "structure": {"cell": {"a": 6.919}, "sites": [["Li", "4a", 0, 0, 0], ["Th", "4c", 0.25, 0.25, 0.25], ["Pd", "4b", 0.5, 0.5, 0.5], ["In", "4d", 0.75, 0.75, 0.75]], "relaxed_in": "r²SCAN", "starting_structure": "a calculated one from the Alexandria database"}, "values": {"refractive_index_at_long_wavelengths": 5.72, "electronic_permittivity": 32.7, "refractive_index_at_589_nm": 3.41, "abbe_number": null, "onset_of_direct_absorption_at_1_per_μm_eV": 0.34, "onset_above_band_gap_eV": 0.11, "onset_of_direct_absorption_at_10_per_μm_eV": 0.89, "direct_absorption_at_589_nm_per_μm": 69, "efficiency_of_an_ideal_solar_cell_0.5_μm_thick_by_direct_absorption_percent": 2.2}, "ground_state": {"method": "r²SCAN", "program": "dft", "energy_above_hull_meV_per_atom": 52, "magnetic_order": "none"}, "notes_on_the_results": {"notes": ["Every transition is moved up by 0.08 eV, which without the coupling would make the least direct gap 0.51 eV, as in HSE06. The coupling narrows r²SCAN's least direct gap by 0.22 eV, to 0.22 eV, which the shift makes 0.30 eV. It narrows r²SCAN's band gap by 0.24 eV, and the same change turns the 0.47 eV in HSE06 into 0.23 eV.", "Up to 7 eV, the mean ε₂, smoothed by 0.1 eV, has peaks of 36 at 1.2 eV, 19 at 3.7 eV and 13 at 6.0 eV.", "Light of 589 nm lies above the direct gap, so the index there is the real part of a complex one, which we haven't tested and which can change fast with the wavelength. The index doesn't rise from 656 nm to 486, where it is 3.92 and 2.80, so it has no Abbe number.", "Sunlight (AM1.5G) offers 69.0 mA/cm² above the band gap of 0.23 eV, of which a film 500 nm thick on a mirror, with no reflection at its front, absorbs 68.1 by direct transitions. With only the radiative loss of a perfect absorber with that gap, a film's efficiency would be 2.2%.", "Without the coupling, by the same functional and shift, absorption would reach 1 per μm at 0.51 eV, which is 0.04 eV above its band gap of 0.47 eV; at 589 nm the absorption would be 75 per μm and the index 3.23; a film's efficiency would be 13.0%."]}, "run_times": {"this_property": ["r²SCAN single point (4 atoms, 5×5×5 k-mesh): 7 s on 4 vCPUs (Intel Xeon).", "HSE06 single point with band energies (4 atoms, 6×6×6 k-mesh, bands at 3 k-points): 21 s on 16 vCPUs (Intel Xeon).", "r²SCAN+SOC single point with band energies (4 atoms, 6×6×6 k-mesh, with a search for the band edges over many further k-points): 15 s on 4 vCPUs (Intel Xeon).", "r²SCAN+SOC single point with independent-particle optics (4 atoms, 7×7×7 k-mesh, 35×35×35 k-mesh for the optics, 114 bands): 3.0 min on 16 vCPUs (Intel Xeon).", "r²SCAN single point with independent-particle optics (4 atoms, 7×7×7 k-mesh, 35×35×35 k-mesh for the optics, 57 bands): 19 s on 16 vCPUs (AMD EPYC).", "r²SCAN single point with independent-particle optics (4 atoms, 7×7×7 k-mesh, 57 bands, k·p interpolation between the k-points): 36 s on 4 vCPUs (Intel Xeon).", "Together these used 62 vCPU-minutes."]}}